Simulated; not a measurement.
{"formula": "VGa", "space_group": "P4/mmm", "property": "altermagnetism and spin splitting", "method": {"name": "r²SCAN", "program": "dft", "known_error": "Its classing of a given order agreed with a second analysis for all 137 antiferromagnets in our tests, so it is as sure as the calculated order and structure."}, "notes": ["The remaining notes are on the crystal's structure and ground state.", "r²SCAN can give a metal moments that are too large, or that the real one lacks, and can choose the wrong order.", "r²SCAN's large moments on V made several metals' volumes over 5% too large in our tests."], "caution": "The crystal's structure or ground state is in some doubt; see the notes after the results.", "structure": {"cell": {"a": 2.726, "c": 3.866}, "sites": [["V", "1a", 0, 0, 0], ["Ga", "1d", 0.5, 0.5, 0.5]], "relaxed_in": "r²SCAN", "starting_structure": "a calculated one from the Alexandria database"}, "values": {"is_altermagnet": false, "largest_spin_moment_within_a_sphere_μB": 1.75}, "ground_state": {"method": "r²SCAN", "program": "dft", "energy_above_hull_meV_per_atom": 0, "magnetic_order": "antiferromagnetic"}, "notes_on_the_results": {"notes": ["In the calculated order, spins are opposed in all of the V–V pairs at 2.73 Å and in 1/3 at 3.86 Å. The real crystal's pattern can be another.", "It isn't an altermagnet, since a translation takes one spin's atoms to the other's, which makes the two spins' bands the same at every k-point. None of the orders that were searched is one.", "The remaining notes are on the crystal's structure and ground state.", "Learned potentials relaxed some other structures of this formula and put them higher, and DFT didn't calculate them, so one may still be lower."]}}